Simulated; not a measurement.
{"material": "Fm-3m Co₂MnSn(111) on Fm-3m Pt(111)", "family": "joints between two conductors", "design": {"substrate": "Pt", "film": "Co2MnSn", "fit": 1}, "method": "One abrupt interface between two stoichiometric slabs in vacuum, at 0 K, with the film strained to the substrate. Indices are on the axes of each space group's standard setting. Each crystal was relaxed beforehand in r²SCAN+rVV10 in VASP. The learned potential PET-MAD ranked its faces and endings, and with D3 chose the arrangement, and but for magnetic metals and some other magnets set the film's thinning and inner displacements and each slab's far face, which DFT holds as they are. r²SCAN+rVV10 in our DFT code (PAW, 480 eV, dipole correction) relaxed up to 6 Å on each side of the interface, and the same atoms of each slab alone, for up to three pairs of endings. The values are those of the pair with the highest work of separation less the cost of its two cuts, which is the potential's less what the bare slabs gain in DFT.", "check_against_measurements": {"summary": "The works were compared with published values for 30 pairs. The 6 pairs of solid elements, whose values rest on estimated surface energies, were 0.27 J/m² off (root mean square), but the 24 of a metal on a carbide, nitride or boride, mostly measured as liquid drops and then raised by 28% (the median by which the solid metals' calculated surface energies exceed their liquids' measured surface tensions), were 1.3 J/m² too high on average, and their differences hardly beat predicting none (1.15 against 1.26 J/m²). The work functions of 41 faces, nearly all of elements, were 0.31 eV off, and 0.11 eV too low on average. Works between other compounds, and the distance, are unchecked. About a fifth of the library was added after this comparison: most of its magnets, ordered alloys and semimetals, every crystal of over 24 atoms, and those with Pr, Nd or a noble gas.", "properties": {"work of separation": {"bar": "missed, with an error in a change of 1.18 J/m², against a bar of 0.45 and 1.44 for predicting no change", "least_change_taken_as_resolved": "1.45 J/m²"}, "contact potential": {"bar": "missed, with an error in a change of 0.41 eV, against a bar of 0.30 and 0.82 for predicting no change", "least_change_taken_as_resolved": "0.45 eV"}}}, "warnings": ["r²SCAN often makes a magnetic metal's moments too large, as it may Co₂MnSn's.", "Nothing tests how far the two crystals would react in time, or whether this interface could be grown. Other faces, endings or oxygen contents can give very different values."], "substrate": {"formula": "Pt", "space_group": "Fm-3m", "lattice_lengths_A": [3.935, 3.935, 3.935], "face": "(111)", "cells_in_the_ending": 1, "outer_planes_before_relaxing": "Pt, Pt at 2.3 Å", "bare_work_function_eV": 5.86}, "film": {"formula": "Co2MnSn", "space_group": "Fm-3m", "lattice_lengths_A": [5.935, 5.935, 5.935], "face": "(111)", "cells_in_the_ending": 1, "outer_planes_before_relaxing": "Co, Mn at 0.9 Å, Co at 1.7 Å, Sn at 2.6 Å", "on_the_relaxed_bare_face": "each element's outermost atom lies at a depth of 0.0 Å for Co, 0.9 Å for Mn and 2.5 Å for Sn", "note": "The lattice lengths are the unstrained crystal's, and the bare levels the strained film's.", "bare_work_function_eV": 4.18}, "fit": "3 cells of Co₂MnSn(111) on 7 of Pt(111), with [11-2] along [2-31], in 46.9 Å² and 90 atoms; the film is strained by +1.3% and +1.3% in the plane and −1.4% along its normal", "values": {"work_of_separation_J_per_m2": 4.7, "shortest_distance_across_A": 2.46, "contact_potential_eV": -1.68}, "standard_errors": {}, "definitions": {"work_of_separation_J_per_m2": "The energy to part the interface into two relaxed slabs, with the film still strained.", "shortest_distance_across_A": "The shortest distance between an atom of the substrate and one of the film.", "contact_potential_eV": "The film's work function less the substrate's, on the bare faces that join."}, "search": ["the learned potential PET-MAD, with D3's dispersion, relaxed 32 placings of 2 pairs of endings, and has a work of separation of 4.46 J/m² for this one", "Co₂MnSn ends, before relaxing and in one cell of its face, in Co, Mn at 0.9 Å, Co at 1.7 Å, Sn at 2.6 Å", "the potential has no spin, and was given Ni in place of Co and Cr in place of Mn", "in the search, magnetic Co₂MnSn kept its bulk's structure throughout"], "other_endings": [], "bonding": "shortest distance across 2.46 Å (Co–Pt, the film's atom first); contacts within 1.17 times their covalent radii and 0.7 Å of both atoms' shortest: Co–Pt 21.3 per nm² at 2.46–2.73 Å, Mn–Pt 19.2 per nm² at 2.71–2.77 Å", "magnetism": ["bulk Co₂MnSn is ferromagnetic, with 1.0 µB on Co and 3.4 µB on Mn and 5.2 µB for each formula unit, which came lowest from 10 collinear starts in VASP's r²SCAN before it was relaxed, by 96 meV for each magnetic atom; longer and non-collinear orders weren't tried, and the real crystal's may differ", "in our DFT code's spheres, which differ from VASP's, its magnetic atoms nearest the interface have 3.7 µB on Mn and 2.0 µB on Co, against 3.6 µB on Mn and 1.8 to 2.0 µB on Co at the bare face; inside the slab they have 3.4 µB on Mn and 1.0 to 1.1 µB on Co", "with spins started as in the bulk, the joined cell has 82.1 µB, and its parts 68.9"], "moments_of_the_structures_atoms_bohr_magnetons": [0.23, 0.35, 0.35, 0.28, 0.22, 0.3, 0.24, 0.35, 0.34, 0.27, 0.22, 0.33, 0.22, 0.35, 0.35, 0.29, 0.22, 0.32, 0.23, 0.36, 0.35, 0.28, 0.27, 0.32, 0.22, 0.34, 0.34, 0.29, 0.24, 0.29, 0.22, 0.36, 0.35, 0.29, 0.27, 0.3, 0.23, 0.36, 0.34, 0.28, 0.27, 0.29, -0.08, 1.29, 3.48, 1.16, -0.05, 1.08, 3.39, 1.06, -0.05, 1.14, 3.43, 1.2, -0.05, 1.78, 3.74, 2.0, -0.08, 1.28, 3.48, 1.16, -0.05, 1.08, 3.39, 1.01, -0.05, 1.14, 3.44, 1.19, -0.05, 1.54, 3.74, 2.0, -0.08, 1.28, 3.48, 1.16, -0.05, 1.08, 3.39, 1.02, -0.05, 1.14, 3.42, 1.19, -0.05, 1.45, 3.74, 2.0], "structure": {"cell_A": [[-1.391, 7.23, 0.0], [-5.566, -4.82, 0.0], [0.0, 0.0, 40.32]], "symbols": "Pt Pt Pt Pt Pt Pt Pt Pt Pt Pt Pt Pt Pt Pt Pt Pt Pt Pt Pt Pt Pt Pt Pt Pt Pt Pt Pt Pt Pt Pt Pt Pt Pt Pt Pt Pt Pt Pt Pt Pt Pt Pt Sn Co Mn Co Sn Co Mn Co Sn Co Mn Co Sn Co Mn Co Sn Co Mn Co Sn Co Mn Co Sn Co Mn Co Sn Co Mn Co Sn Co Mn Co Sn Co Mn Co Sn Co Mn Co Sn Co Mn Co", "substrate_atoms": 42, "positions_from_the_learned_potential_A": [[-2.78, -1.6, 7.22], [-4.17, -0.8, 9.51], [-2.78, 4.82, 11.76], [-2.77, -1.6, 14.06], [-4.28, -0.81, 16.2], [-4.28, -2.28, 18.93], [-4.17, 0.81, 7.22], [-5.56, 1.61, 9.51], [-2.78, 0.0, 11.76], [-4.17, 0.8, 13.96], [-5.52, 1.7, 16.21], [-5.62, 0.12, 18.34], [-1.39, 0.81, 7.22], [-2.78, 1.61, 9.51], [-0.0, -0.0, 11.76], [-1.36, 0.79, 14.01], [-2.73, 1.52, 16.2], [-2.87, -0.12, 18.33], [-2.78, 3.22, 7.22], [-4.17, 4.02, 9.51], [-1.39, 2.41, 11.76], [-2.8, 3.22, 14.06], [-4.2, 4.17, 16.4], [-4.03, 2.38, 18.34], [-5.56, 3.22, 7.22], [-5.56, -3.21, 9.51], [-4.17, 2.41, 11.76], [-5.57, 3.24, 14.01], [-5.57, -3.22, 16.43], [-6.79, 2.43, 18.94], [-5.56, -1.6, 7.22], [-1.39, 4.02, 9.51], [-4.17, -2.41, 11.76], [-5.59, -1.62, 14.0], [-1.51, 3.91, 16.4], [-1.45, 2.24, 18.93], [-1.39, 5.63, 7.22], [-1.39, -0.8, 9.51], [-5.57, -0.0, 11.76], [-1.39, 5.61, 14.06], [-1.24, -0.86, 16.4], [-2.8, 4.82, 19.58], [-1.87, -0.01, 33.1], [-5.58, -3.22, 32.26], [-2.33, 2.4, 31.41], [-1.87, -0.01, 30.57], [-5.58, -3.22, 29.72], [-2.33, 2.4, 28.88], [-1.87, -0.01, 28.04], [-5.58, -3.22, 27.19], [-2.33, 2.4, 26.35], [-1.87, -0.01, 25.5], [-5.58, -3.22, 24.66], [-2.33, 2.4, 23.81], [-1.87, -0.01, 22.97], [-5.58, -3.22, 22.12], [-2.33, 2.4, 21.28], [-1.87, -0.01, 20.43], [-4.65, 3.21, 33.1], [-2.8, 4.81, 32.26], [-3.72, -1.61, 31.41], [-4.65, 3.21, 30.57], [-2.8, 4.81, 29.72], [-3.72, -1.61, 28.88], [-4.65, 3.21, 28.04], [-2.8, 4.81, 27.19], [-3.72, -1.61, 26.35], [-4.65, 3.21, 25.5], [-2.8, 4.81, 24.66], [-3.72, -1.61, 23.81], [-4.65, 3.21, 22.97], [-2.8, 4.81, 22.12], [-3.72, -1.61, 21.28], [-4.65, 3.21, 20.43], [-6.04, -0.81, 33.1], [-4.19, 0.8, 32.26], [-6.51, 1.6, 31.41], [-6.04, -0.81, 30.57], [-4.19, 0.8, 29.72], [-6.51, 1.6, 28.88], [-6.04, -0.81, 28.04], [-4.19, 0.8, 27.19], [-6.51, 1.6, 26.35], [-6.04, -0.81, 25.5], [-4.19, 0.8, 24.66], [-6.51, 1.6, 23.81], [-6.04, -0.81, 22.97], [-4.19, 0.8, 22.12], [-6.51, 1.6, 21.28], [-6.04, -0.81, 20.43]], "relaxed_positions_A": [[-2.78, -1.6, 7.22], [-4.17, -0.8, 9.51], [-2.78, 4.82, 11.76], [-2.78, -1.61, 14.03], [-4.19, -0.8, 16.26], [-4.2, -2.35, 18.54], [-4.17, 0.81, 7.22], [-5.56, 1.61, 9.51], [-2.78, 0.0, 11.76], [-4.18, 0.8, 13.99], [-5.55, 1.61, 16.26], [-5.58, 0.02, 18.58], [-1.39, 0.81, 7.22], [-2.78, 1.61, 9.51], [0.0, 0.0, 11.76], [-1.39, 0.8, 14.0], [-2.79, 1.59, 16.25], [-2.81, -0.03, 18.58], [-2.78, 3.22, 7.22], [-4.17, 4.02, 9.51], [-1.39, 2.41, 11.76], [-2.78, 3.22, 14.03], [-4.15, 4.03, 16.34], [-4.15, 2.4, 18.58], [-5.56, 3.22, 7.22], [-5.56, -3.21, 9.51], [-4.17, 2.41, 11.76], [-5.56, 3.22, 14.0], [-5.57, -3.22, 16.24], [-6.89, 2.39, 18.54], [-5.56, -1.6, 7.22], [-1.39, 4.02, 9.51], [-4.17, -2.41, 11.76], [-5.58, -1.6, 14.0], [-1.42, 4.03, 16.33], [-1.44, 2.36, 18.53], [-1.39, 5.63, 7.22], [-1.39, -0.8, 9.51], [-5.57, 0.0, 11.76], [-1.4, 5.62, 14.03], [-1.39, -0.84, 16.34], [-2.78, 4.82, 19.37], [-1.86, -0.01, 33.05], [-5.57, -3.22, 32.21], [-2.32, 2.4, 31.37], [-1.86, -0.01, 30.52], [-5.57, -3.22, 29.68], [-2.32, 2.4, 28.83], [-1.86, -0.01, 27.99], [-5.57, -3.22, 27.14], [-2.32, 2.4, 26.3], [-1.86, -0.0, 25.46], [-5.57, -3.22, 24.61], [-2.32, 2.4, 23.69], [-1.88, -0.02, 22.95], [-5.57, -3.22, 21.99], [-2.74, 2.52, 20.92], [-1.33, 0.47, 20.5], [-4.64, 3.21, 33.05], [-2.79, 4.81, 32.21], [-3.71, -1.61, 31.37], [-4.64, 3.21, 30.52], [-2.79, 4.81, 29.68], [-3.71, -1.61, 28.83], [-4.64, 3.21, 27.99], [-2.79, 4.81, 27.14], [-3.71, -1.61, 26.3], [-4.64, 3.21, 25.46], [-2.79, 4.81, 24.58], [-3.72, -1.61, 23.69], [-4.62, 3.2, 22.96], [-2.79, 4.82, 21.95], [-3.41, -1.31, 20.92], [-5.31, 3.43, 20.5], [-6.03, -0.81, 33.05], [-4.18, 0.8, 32.21], [-6.5, 1.6, 31.37], [-6.03, -0.81, 30.52], [-4.18, 0.8, 29.68], [-6.5, 1.6, 28.83], [-6.03, -0.81, 27.99], [-4.18, 0.8, 27.14], [-6.5, 1.6, 26.3], [-6.03, -0.81, 25.46], [-4.18, 0.8, 24.58], [-6.5, 1.61, 23.69], [-6.04, -0.78, 22.95], [-4.18, 0.8, 22.0], [-6.39, 1.19, 20.92], [-5.89, -1.5, 20.5]], "largest_force_eV_per_A": 0.065}, "run_times": ["structure search with the learned potential PET-MAD and D3 (90 atoms): 103 s on 16 vCPUs (AMD EPYC).", "r²SCAN+rVV10 relaxation of a slab in our DFT code, 5 runs (42 to 90 atoms): 62 to 4,064 s each on 16 vCPUs (Intel Xeon).", "r²SCAN+rVV10 single point of a slab in our DFT code (90 atoms): 1,182 s on 60 vCPUs (Intel Xeon).", "r²SCAN+rVV10 single point of a slab in our DFT code, 2 runs (42 to 48 atoms): 155 to 398 s each on 16 vCPUs (Intel Xeon)."]}